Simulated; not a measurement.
{"film": "amorphous In–Zn oxide (In:Zn = 1:1)", "defect": "an oxygen vacancy", "method": "Plane-wave PAW DFT in VASP 6.6.1, with the potentials In_d, Ga_d_GW, Zn, O and H, at 450 eV, in a periodic amorphous cell of about 72 metal atoms, made self-consistent at the one k-point (¼, ¼, ¼). Each run begins with a rough one in PBEsol, which in a charged cell gives a BRMIX warning, as it starts from neutral atoms. Every run is a single point at a structure that r²SCAN relaxed in our DFT code, in a cell that a learned potential had quenched. A defect's structure is a minimum from a search about one site. It needn't be the lowest there, nor its charge the stable one. The cell has one defect for about 100 O, and a uniform background cancels any charge. Its O are matched to the perfect film's by the least movement, which also names any vacant site, and a distance from the defect is from the nearest of that site and its H. r²SCAN and LAK are meta-GGAs, and HSE06 is a screened hybrid. A quadrupole coupling, as NMR sees it, is C_Q = eQV_zz/h, where V_zz is the largest principal value in size of the electric field gradient at the nucleus, with the atoms at rest and no spin. η is that tensor's asymmetry, from 0 to 1, and near 1 the sign of C_Q means little. Q is 2.85783 for ²H, −25.58 for ¹⁷O, 772 for ¹¹⁵In, 107 for ⁷¹Ga and 122 for ⁶⁷Zn, in mb (Pyykkö, Mol. Phys. 116, 1328, 2018), the last good to 8%. The cores are frozen, so their polarisation is left out. The atoms described are any H, any hydroxyl's O, the nearest metal to any H on metal and, where electrons are trapped, the nearby metal or pair of metals whose spheres gain most s electrons in r²SCAN. Beside an H, those must also match the metals that hold the electrons in our DFT code. If that leaves no O or no metal, the most changed one is added, which is that within 4 Å whose 1s level the defect moves most, up or down. In, Ga and Zn count as bonded to O within 2.65, 2.35 and 2.5 Å, and to H within 2.45, 2.2 and 2.25, and H to O within 1.3.", "film's_making": "The film is modelled by 7 cubic, periodic and stoichiometric cells of 162 atoms, with no surface and no hydrogen of their own. A learned potential cooled each from a melt, at 10 K/ps from 1,900 to 700 K, at no pressure. 5 more of this film's cells were dropped for beginning to crystallise. r²SCAN relaxed the cells to zero pressure, though a cube keeps a shear stress of about 1 GPa, and aged them: it put a vacancy (neutral, and +2) or a proton at each O, or a hydride beside each metal atom, relaxed, undid that and relaxed again, and kept any form that was over 0.04 eV lower with no O–O or metal–metal bond. A wider search can still find lower ones. A sputtered or ALD film isn't made so, and its structure may differ.", "known_errors": "Against PySCF's r²SCAN with all electrons in 11 small molecules, the gradients at In, Ga and Zn were on average 10 to 12% too small with the usual potentials, and 2 to 4% with semicore ones, which free the next s and p shells. With either they were about 4% too small at O, and 3% too large at H. In four cells of amorphous InGaZnO₄, semicore potentials raised In's by 10%, Ga's by 9% and Zn's by 4%. No value here is corrected for that. In five defects' cells with the usual potentials, a cutoff of 600 eV or four k-points moved an element's in r²SCAN by under 1% on average. No larger cell was tried, and no second code has repeated a film.", "lab_check": "Against seven measured couplings of Zn, Ga and O in crystalline oxides and hydroxides, r²SCAN's median miss was 20%, which misses our bar of 15%, LAK's 20% and HSE06's 18%. r²SCAN's were 20 to 26% too small at three Ga, 43% at the one Zn, and up to 17% too large at three O. With semicore potentials, which we tried afterwards, its median miss was 18%. We found none at In or H, or in a film.", "series": "Quadrupole couplings: oxygen vacancies in amorphous In–Zn oxide (In:Zn = 1:1)", "cell": {"name": "cell 7, site 151", "atoms_with_no_defect": "In36 Zn36 O90", "side_Å": 12.81, "film's_density_g/cm³": 6.32}, "charge": "0", "metals_about_the_vacant_site_in_the_perfect_film": "InZn3", "atoms_within_4_Å_of_the_defect_or_described_below,_by_their_numbers_in_this_cell,_xyz_in_Å": "the vacant site: 0.00 0.00 0.00; In 23: 1.02 -0.49 0.91; Zn 46: -1.91 -0.36 0.05; Zn 47: 0.14 -1.84 -1.27; O 84: -1.85 1.14 -1.16; O 76: 2.78 0.49 0.03; Zn 59: 0.17 2.30 1.74; O 143: 1.31 0.81 2.59; O 105: -0.94 -1.88 2.55; O 158: 0.11 -3.31 0.00; Zn 41: 2.77 -0.09 -1.84; O 101: 2.55 -1.97 1.08; O 107: -0.58 -1.62 -2.97; O 150: 2.02 -1.89 -2.10; O 137: -2.76 -2.11 0.06; O 155: -3.07 0.43 1.59; O 104: 0.71 3.07 -1.66; O 142: -1.22 3.32 0.84; In 15: -1.81 -0.13 3.28; In 26: -1.39 3.24 -1.30; O 148: 1.65 3.33 1.07; In 31: -1.58 -3.43 1.23", "about_this_form": ["In r²SCAN this form's highest filled level lies 0.3 to 0.7 eV under the conduction edge. "], "nuclei": [{"nucleus": "¹⁷O of atom 104", "is": "the most changed O within 4 Å", "neighbours_(and_how_many_O_each_metal_has)": "Zn at 1.95 Å (4 O), In at 2.07 Å (5 O), In at 2.13 Å (5 O)", "from_the_defect_Å": 3.56, "in_the_perfect_film": "Zn at 2.03 Å (4 O), In at 2.10 Å (5 O), Zn at 2.10 Å (4 O), In at 2.20 Å (5 O)", "moved_from_there_Å": 0.22, "in_the_perfect_film_in_r²SCAN": {"C_Q_MHz": -2.71, "η": 0.67}, "C_Q_MHz": {"r²SCAN": 5.2, "LAK": 4.8, "HSE06": 5.47}, "η": {"r²SCAN": 0.63, "LAK": 0.64, "HSE06": 0.62}}, {"nucleus": "¹¹⁵In of atom 23", "is": "a metal with a share of the trapped electrons", "neighbours": "O at 2.14, 2.15 and 2.20 Å; nearest metal Zn at 2.71 Å", "from_the_defect_Å": 1.45, "in_the_perfect_film": "O at 2.04, 2.05, 2.06, 2.28 and 2.33 Å; nearest metal Zn at 3.05 Å", "moved_from_there_Å": 0.64, "s_electrons_gained_in_r²SCAN": 0.17, "in_the_perfect_film_in_r²SCAN": {"C_Q_MHz": 237, "η": 0.57}, "C_Q_MHz": {"r²SCAN": -278, "LAK": -293, "HSE06": -306}, "η": {"r²SCAN": 0.8, "LAK": 0.74, "HSE06": 0.74}}, {"nucleus": "⁶⁷Zn of atom 47", "is": "a metal with a share of the trapped electrons", "neighbours": "O at 1.87, 1.94 and 2.05 Å; nearest metal In at 2.71 Å", "from_the_defect_Å": 2.23, "in_the_perfect_film": "O at 1.88, 1.97, 2.03 and 2.10 Å; nearest metal Zn at 2.89 Å", "moved_from_there_Å": 0.24, "s_electrons_gained_in_r²SCAN": 0.05, "in_the_perfect_film_in_r²SCAN": {"C_Q_MHz": -21.9, "η": 0.27}, "C_Q_MHz": {"r²SCAN": -29.9, "LAK": -29.9, "HSE06": -31.2}, "η": {"r²SCAN": 0.57, "LAK": 0.53, "HSE06": 0.51}}], "other_atoms_within_4_Å": {"columns": "the atom (and its neighbours), its distance from the defect in Å, C_Q in MHz in the perfect film in r²SCAN, the same here in r²SCAN, LAK and HSE06, and η here in r²SCAN", "rows": ["Zn 46 (3 O, was 4 O) 1.95 -21.0 -29.0 -29.2 -30.1 0.60", "O 84 (InZn2) 2.46 -4.43 -4.18 -3.95 -4.42 0.94", "O 76 (In2Zn2) 2.82 1.12 -1.27 -1.23 -1.26 0.89", "Zn 59 (4 O) 2.89 -18.1 47.9 48.7 47.9 0.13", "O 143 (InZn3, was InZn2) 3.02 3.49 -3.33 -3.15 -3.44 0.41", "O 105 (In2Zn, was In3Zn) 3.30 2.16 -3.12 -2.90 -3.43 0.91", "O 158 (InZn2) 3.32 -3.54 3.85 3.58 4.01 0.78", "Zn 41 (4 O) 3.33 16.7 17.5 17.9 17.9 0.70", "O 101 (In2Zn2) 3.40 2.65 2.30 2.23 2.34 0.24", "O 107 (InZn2) 3.44 1.99 2.56 2.40 2.67 0.34", "O 150 (Zn4) 3.47 -2.06 2.45 2.40 2.51 0.44", "O 137 (In2Zn) 3.48 5.26 5.09 4.68 5.39 0.30", "O 155 (In2Zn2) 3.49 -3.66 -3.55 -3.39 -3.76 0.08", "O 142 (In2Zn2) 3.63 2.05 -1.15 -1.10 -1.19 0.40", "In 15 (5 O) 3.75 -194 -110 -108 -118 0.38", "In 26 (5 O) 3.76 228 173 171 179 0.83", "O 148 (InZn3) 3.87 -2.99 2.91 2.83 3.05 0.92", "In 31 (6 O) 3.97 134 -27 -27 -27 0.41"]}, "run_times": ["r²SCAN ground state, with core levels and field gradients, in VASP, 2 runs (161 to 162 atoms): 684 to 746 s each on 16 vCPUs (AMD EPYC).", "LAK ground state, with core levels and field gradients, in VASP (161 atoms): 1,359 s on 16 vCPUs (Intel Xeon).", "HSE06 ground state, with core levels and field gradients, in VASP (161 atoms): 2,757 s on 16 vCPUs (AMD EPYC)."]}